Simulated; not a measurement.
{"series": "Knocking N, kicked with any ligands of its own, off bare TiN(100), along the normal, after a modification (N replaced by 3 Cl)", "what_changes": "the coverage, and with it the site", "about": "These values are gathered from the members' own records, and the series may have further members that aren't given here. A pair of members is compared in the methods that have both. The methods disagree on it if two put it in opposite orders, each by more than any stated margin, and it's otherwise too close to tell if one is within that margin. Signs are counted likewise. A percentage is null where the mean size is within the margin. Agreement between methods doesn't show that they're right.", "quantities": [{"quantity": "the least kick that takes it off, in eV", "methods_and_checks": ["Molecular dynamics in r²SCAN in VASP, on few k-points, with each threshold found to within 3%. Where surfaces are compared, each has one site, chosen for its few bonds to the host, and beside a foreign atom if any is. It needn't be the easiest site. A group's atoms all get the same velocity, and the threshold for a recoil of just one of them could be quite different. A sample was searched again in other functionals. Three thresholds in r²SCAN were checked against electron-beam damage. A threshold's largest part is the energy to free an atom, which was checked by 24 elements' cohesive energies, without zero-point or spin–orbit terms. In r²SCAN those are a mean of 0.36 eV (6%) off, and the differences between elements 0.51 eV (25%), of which 94% have the right sign. The three thresholds meet the marks that were set beforehand, and those differences miss theirs, of 20%. Neither check has a surface of this sort, so it's unchecked."], "members": [{"member": "none: N from atom 56, with 5 bonds to Ti", "r²SCAN": 9.38}, {"member": "2 in the cell, or 2.8 per nm²: N from atom 60, with 4 bonds to Ti", "r²SCAN": 11.5}]}, {"quantity": "the frozen removal energy, in eV", "methods_and_checks": ["In VASP, on few k-points. The energy to take the kicked atoms far away with every atom frozen, theirs and the slab's, as single points on the r²SCAN structure. The slab and the free atoms are each neutral, and each the lowest that a few starting spins led to. The other methods start from r²SCAN's electronic states, and only rVV10 has long-range dispersion. Nothing relaxes, so it's more than a desorption energy. It can't be measured."], "members": [{"member": "none: N from atom 56, with 5 bonds to Ti", "r²SCAN": 8.37, "r²SCAN+rVV10": 8.49, "PBEsol": 8.94, "RPBE": 7.87}, {"member": "2 in the cell, or 2.8 per nm²: N from atom 60, with 4 bonds to Ti", "r²SCAN": 8.21, "r²SCAN+rVV10": 8.36, "PBEsol": 8.76, "RPBE": 7.72}], "agreement": {"margin": 0.1, "all methods": {"on_each_member's_sign": {"agree": 2, "disagree": 0}, "on_each_pair's_order": {"agree": 1, "disagree": 0}}, "r²SCAN+rVV10 against r²SCAN": {"on_each_member's_sign": {"agree": 2, "disagree": 0}, "on_each_pair's_order": {"agree": 1, "disagree": 0}, "mean_difference": 0.135, "mean_absolute_difference_as_percent_of_the_mean_size": 1.6, "mean_absolute_difference_in_changes_between_members_as_percent_of_their_mean_size": 18.7}, "PBEsol against r²SCAN": {"on_each_member's_sign": {"agree": 2, "disagree": 0}, "on_each_pair's_order": {"agree": 1, "disagree": 0}, "mean_difference": 0.56, "mean_absolute_difference_as_percent_of_the_mean_size": 6.8, "mean_absolute_difference_in_changes_between_members_as_percent_of_their_mean_size": 12.5}, "RPBE against r²SCAN": {"on_each_member's_sign": {"agree": 2, "disagree": 0}, "on_each_pair's_order": {"agree": 1, "disagree": 0}, "mean_difference": -0.495, "mean_absolute_difference_as_percent_of_the_mean_size": 6.0, "mean_absolute_difference_in_changes_between_members_as_percent_of_their_mean_size": 6.2}}}]}